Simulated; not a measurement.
{"film": "amorphous MgSiO₃", "guest": "Ru", "method": "Plane-wave PAW DFT in our DFT code, at Γ, in fixed periodic cells with one added atom of the guest. Many starts were proposed by a learned potential, and r²SCAN found every structure here, with a cutoff of 330 eV, coarse grids and a held total spin. Energies are single points at those structures, with a free spin and the program's search for lower electronic states, in r²SCAN, r²SCAN+rVV10 and PBEsol at 570 eV, and in HSE06 and DD-PBE0 at 510 eV. (The cutoffs are smooth, and the program's warnings quote their upper ends, 10% higher.) Another method may prefer another site, spin or path than r²SCAN's. DD-PBE0 is PBE0 with 1/ε∞ of exact exchange, here 0.4. A full shell with a wide gap was tested for a magnetic state only in r²SCAN. There is no spin–orbit coupling, and no thermal or zero-point term. A cell's highest filled and lowest empty Kohn–Sham levels are given where they lie at the guest, shifted for its images, which can put them outside the gap.", "cells": "The film is modelled by 5 periodic cells, with no surface, which were chosen from 8 for a low energy and a wide gap. They were quenched from the melt, with springs to keep hot anions from pairing: 5 by the learned potential NEP89, under 1 GPa, at a median of about 9 K/ps. The learned potential PET-MAD-S 1.6 then annealed each briefly and kept whichever of 210 or more local disturbances lowered it, and r²SCAN+rVV10 relaxed it to zero stress. This record uses 2 of them.", "check_against_measurements": "We found no measured energy of solution or charge level to check these against. Ten ions' bonds in silica, two silicate glasses and As₂Se₃ were a mean of 3.7% from those in X-ray absorption, and mostly too long, which missed our mark of 3%. The measured ions have compensating charges nearby, which these lack, and six are in a glass of another composition.", "known_errors": "Cells scatter by a median 0.14 eV, and in 10 trials another seed's first search moved the stablest energy by a mean of 0.15 eV (each about 6% of a typical one), and at worst by 0.65 eV. In cells four times as large, 9 energies at charge +1 moved by a mean of 0.02 eV (about 1%), 16 at +2 by 0.10 eV (2%), and 10 at higher charges by 0.25 eV (5%), and at worst by 0.53 eV. About a tenth of charged sites have a potential that is centred away from the guest, and can be further off. VASP's r²SCAN, at the same structures, differed from 21 energies of solution by a mean of 0.04 eV (1.5%). A search twice as hard found a site over 0.1 eV lower for 16 of 81 charges, and ended that much higher for 3. Real films have rarer and deeper sites, and other defects, than a few small cells do, and their density may differ.", "film_alone": {"atoms_in_a_cell": {"Mg": 22, "O": 66, "Si": 22}, "density_g_per_cm3": 2.81, "r²SCAN_permittivity_at_Γ_as_a_median_of_three_cells": {"static": 7.14, "optical": 2.53}, "gap_at_Γ_eV": {"r²SCAN": 4.49, "r²SCAN+rVV10": 4.39, "PBEsol": 3.8, "HSE06": 5.57, "DD-PBE0": 7.84}}, "definitions": "An energy of solution is that of moving one atom from its own crystal (hcp Ru, relaxed in each semilocal method on a dense mesh), or from the vacuum, to the lowest site found in a cell. Any electrons go to or from the middle of that method's gap. A real contact sets another Fermi level, and each eV higher adds the charge × 1 eV, so a negative energy needn't mean that the metal dissolves. A charge is the whole cell's, and needn't be the guest's oxidation state. Its images are corrected by Kumagai and Oba's scheme. Charges from −1 to +4 were tried. A learned potential relaxed over 100 starts in a cell, in its voids and its bonds, and at each charge r²SCAN relaxed the lowest few and some others. In cell 1 r²SCAN also started from low sites found there for Au and Rh. In cell 2 r²SCAN also started from low sites found there for Zn, Al and Mn. The guest replaces no atom, so a slow reaction with the film could end lower. A charge has values only if r²SCAN leaves no loose electron, hole or spin in the film in at least half of the cells, though the film's own bonds may take up or give a pair of electrons. A level under 0 or over the gap lies in a band. Two of the film's atoms count as bonded up to 0.33 Å over their covalent radii's sum, unless both are Si, Ge, B or P and they share two or more N, O or C neighbours. A bond is listed as broken or made only if their distance also changes by over 0.5 Å, and a metal's contacts with metals, Si or Ge aren't listed.", "stablest_charge_at_mid-gap": {"r²SCAN": "+2", "r²SCAN+rVV10": "+2", "PBEsol": "+2", "HSE06": "+2", "DD-PBE0": "+2"}, "its_mean_energy_of_solution_eV": {"from_its_crystal": {"r²SCAN": 3.42, "r²SCAN+rVV10": 3.32, "PBEsol": 4.22}, "from_the_free_atom": {"r²SCAN": -2.85, "r²SCAN+rVV10": -3.35, "PBEsol": -3.55, "HSE06": -2.95, "DD-PBE0": -3.35}}, "references'_moments_μB": {"the_free_atom": 4.0}, "mean_charge_levels_over_the_valence_edge_eV": {"r²SCAN": {"+4/+3": -0.5, "+3/+2": 0.99, "+2/+1": 2.32, "+1/−1": 2.83}, "r²SCAN+rVV10": {"+4/+3": -0.45, "+3/+2": 1.0, "+2/+1": 2.3, "+1/−1": 2.82}, "PBEsol": {"+4/+3": -0.3, "+3/+2": 1.21, "+2/−1": 2.12}, "HSE06": {"+4/+3": 0.05, "+3/+2": 1.73, "+2/+1": 3.19, "+1/0": 3.78, "0/−1": 3.82}, "DD-PBE0": {"+4/+3": 1.07, "+3/+2": 2.84, "+2/+1": 4.54, "+1/0": 5.32, "0/−1": 5.62}}, "methods_agree_on": {"the_stablest_charge": true, "the_sign_from_its_crystal": true, "the_sign_from_the_free_atom": true}, "by_charge": {"−1": {"mean_from_its_crystal_eV": {"r²SCAN": 4.66, "r²SCAN+rVV10": 4.68, "PBEsol": 4.89}, "mean_from_the_free_atom_eV": {"r²SCAN": -1.61, "r²SCAN+rVV10": -1.99, "PBEsol": -2.88, "HSE06": -0.52, "DD-PBE0": 0.38}, "r²SCAN_lowest_sites": {"cell 1": {"from_its_crystal_eV": 4.75, "charge_correction_in_that_eV": 0.16, "film's_bonds_changed": {"broken": {"Si–O": 2}, "made": {"Mg–O": 1, "Si–O": 1}}, "neighbours_Å": "O 1.89, O 2.19, Si 2.23, Si 2.32", "guest's_Bader_charge_e": -0.11, "cell's_moment_μB": 1.0, "guest's_Hirshfeld_moment_μB": 0.73, "highest_filled_level": {"over_the_film's_valence_edge_eV": 1.87, "share_on_the_guest": 0.72}, "lowest_empty_level": {"over_the_film's_valence_edge_eV": 3.38, "share_on_the_guest": 0.63}, "atoms_within_3.6_Å_of_the_guest_xyz": "O -1.48 -0.35 1.12; O 1.45 0.58 1.53; Si -0.90 2.04 -0.18; Si -1.06 -0.54 -1.99; O 1.07 -2.70 -0.44; Si 1.00 2.07 1.96; O -0.25 2.78 1.18; O -2.50 1.90 0.31; O -0.03 -1.72 -2.68; Si -2.97 0.68 1.36; O -2.45 -1.38 -1.96; O 1.47 -2.24 2.15; O -0.92 3.08 -1.41; O 3.15 -1.46 0.50; O -1.27 0.57 -3.25; Si 2.18 -2.75 0.75"}, "cell 2": {"from_its_crystal_eV": 4.56, "charge_correction_in_that_eV": 0.2, "film's_bonds_changed": {"broken": {"Mg–O": 3, "Si–O": 2}, "made": {"Mg–O": 3}}, "neighbours_Å": "O 1.97, Si 2.21, O 2.23, Si 2.27, O 2.27, Mg 3.42", "guest's_Bader_charge_e": -0.42, "cell's_moment_μB": 1.0, "guest's_Hirshfeld_moment_μB": 0.81, "highest_filled_level": {"over_the_film's_valence_edge_eV": 2.39, "share_on_the_guest": 0.66}, "lowest_empty_level": {"over_the_film's_valence_edge_eV": 4.15, "share_on_the_guest": 0.68}}}}, "0": {"mean_from_its_crystal_eV": {"r²SCAN+rVV10": 4.09, "PBEsol": 4.75}, "mean_from_the_free_atom_eV": {"r²SCAN+rVV10": -2.58, "PBEsol": -3.02, "HSE06": -1.55, "DD-PBE0": -1.33}, "r²SCAN_lowest_sites": {"cell 1": {"from_its_crystal_eV": 3.88, "film's_bonds_changed": {"broken": {"Mg–O": 5}, "made": {"Mg–O": 3}}, "neighbours_Å": "O 1.99, O 2.08, Mg 2.68, Mg 2.69, Mg 3.32", "guest's_Bader_charge_e": -0.11, "cell's_moment_μB": 2.0, "guest's_Hirshfeld_moment_μB": 1.8, "highest_filled_level": {"over_the_film's_valence_edge_eV": 2.37, "share_on_the_guest": 0.85}, "lowest_empty_level": {"over_the_film's_valence_edge_eV": 3.91, "share_on_the_guest": 0.8}, "atoms_within_3.6_Å_of_the_guest_xyz": "O -1.65 -0.47 -1.00; O 1.75 0.55 0.98; Mg -1.20 2.32 0.59; Mg -0.05 -1.51 2.22; Mg 3.11 -0.39 -0.17; O 2.34 -0.56 -2.05; Si -2.56 0.75 -1.69; Si 1.70 2.04 1.73; O 0.20 2.56 1.93; Mg 0.58 -0.65 -3.20; O -2.38 2.16 -0.94; O 0.38 1.32 -3.27"}, "cell 2": {"film's_bonds_changed": {"broken": {"Si–O": 1}, "made": {"Mg–O": 2}}, "neighbours_Å": "O 1.99, O 2.14, Si 2.28, O 2.30", "guest's_Bader_charge_e": 0.21, "cell's_moment_μB": 2.0, "guest's_Hirshfeld_moment_μB": 1.72, "highest_filled_level": {"over_the_film's_valence_edge_eV": 1.88, "share_on_the_guest": 0.74}, "lowest_empty_level": {"over_the_film's_valence_edge_eV": 3.48, "share_on_the_guest": 0.79}}}}, "+1": {"mean_from_its_crystal_eV": {"r²SCAN": 3.49, "r²SCAN+rVV10": 3.43, "PBEsol": 4.55}, "mean_from_the_free_atom_eV": {"r²SCAN": -2.78, "r²SCAN+rVV10": -3.24, "PBEsol": -3.21, "HSE06": -2.55, "DD-PBE0": -2.73}, "r²SCAN_lowest_sites": {"cell 1": {"from_its_crystal_eV": 3.4, "charge_correction_in_that_eV": 0.24, "film's_bonds_changed": {"broken": {"Mg–O": 1}, "made": {"Mg–O": 1}}, "neighbours_Å": "O 2.05, O 2.16, O 2.31, Mg 2.79", "guest's_Bader_charge_e": 0.63, "cell's_moment_μB": 3.0, "guest's_Hirshfeld_moment_μB": 2.64, "highest_filled_level": {"over_the_film's_valence_edge_eV": 1.64, "share_on_the_guest": 0.88}, "lowest_empty_level": {"over_the_film's_valence_edge_eV": 3.17, "share_on_the_guest": 0.84}, "atoms_within_3.6_Å_of_the_guest_xyz": "O -1.59 -0.11 -1.29; O 1.82 0.99 0.62; O 0.92 -1.90 0.95; Mg 0.38 -0.11 -2.76; Mg 3.15 0.06 -0.56; Mg 0.25 -1.84 2.71; Si 1.73 2.49 1.32; O 1.09 -0.09 3.15; O 0.21 3.04 1.36; Si -2.49 1.13 -1.97; O 2.36 -0.16 -2.42; Si 1.89 -2.93 0.23; O -1.77 -1.98 2.35"}, "cell 2": {"from_its_crystal_eV": 3.59, "charge_correction_in_that_eV": 0.13, "film's_bonds_changed": {"broken": {"Mg–O": 8}, "made": {"Mg–O": 6}}, "neighbours_Å": "O 2.19, O 2.31, O 2.56, Mg 3.16", "guest's_Bader_charge_e": 0.73, "cell's_moment_μB": 3.0, "guest's_Hirshfeld_moment_μB": 2.7, "highest_filled_level": {"over_the_film's_valence_edge_eV": 2.04, "share_on_the_guest": 0.85}, "lowest_empty_level": {"over_the_film's_valence_edge_eV": 3.37, "share_on_the_guest": 0.56}, "atoms_within_3.6_Å_of_the_guest_xyz": "O -0.77 0.36 2.01; O 1.12 -0.33 -1.99; O 2.21 -1.31 0.02; O -1.63 -1.77 -1.56; O 2.21 1.99 -0.36; O -1.12 -2.24 1.71; Si 2.56 -0.83 -1.51; O -1.44 2.15 -1.78; Si -1.68 -0.86 2.51; Mg -2.52 -1.90 0.21; Si 1.46 3.12 0.54; O 1.00 2.68 2.01; Mg 0.36 0.51 -3.54"}}}, "+2": {"mean_from_its_crystal_eV": {"r²SCAN": 3.42, "r²SCAN+rVV10": 3.32, "PBEsol": 4.22}, "mean_from_the_free_atom_eV": {"r²SCAN": -2.85, "r²SCAN+rVV10": -3.35, "PBEsol": -3.55, "HSE06": -2.95, "DD-PBE0": -3.35}, "r²SCAN_lowest_sites": {"cell 1": {"from_its_crystal_eV": 3.9, "charge_correction_in_that_eV": 0.91, "film's_bonds_changed": {"broken": {"Mg–O": 2}, "made": {"Mg–O": 3}}, "neighbours_Å": "O 2.00, O 2.12, O 2.20", "guest's_Bader_charge_e": 1.25, "cell's_moment_μB": 4.0, "guest's_Hirshfeld_moment_μB": 3.34, "highest_filled_level": {"over_the_film's_valence_edge_eV": 0.05, "share_on_the_guest": 0.86}, "lowest_empty_level": {"over_the_film's_valence_edge_eV": 1.62, "share_on_the_guest": 0.84}, "atoms_within_3.6_Å_of_the_guest_xyz": "O -1.57 -0.07 -1.24; O 1.81 1.01 0.43; O 0.91 -1.85 0.76; O 1.08 -0.11 2.97; Mg 0.29 -1.89 2.57; O 0.20 2.99 1.20; Mg 3.16 0.09 -0.74; Si 1.74 2.51 1.16; O -1.72 -1.96 2.13; Si -2.42 1.14 -2.05; Si 1.91 -2.89 0.05; O 2.33 -0.14 -2.58; O -1.38 0.72 3.13"}, "cell 2": {"from_its_crystal_eV": 2.95, "charge_correction_in_that_eV": 0.45, "film's_bonds_changed": {"broken": {"Mg–O": 22, "Si–O": 1}, "made": {"Mg–O": 20, "Si–O": 1}}, "neighbours_Å": "O 1.96, O 2.02, O 2.04, O 2.30", "guest's_Bader_charge_e": 1.15, "cell's_moment_μB": 2.0, "guest's_Hirshfeld_moment_μB": 1.72, "highest_filled_level": {"over_the_film's_valence_edge_eV": 1.47, "share_on_the_guest": 0.78}, "lowest_empty_level": {"over_the_film's_valence_edge_eV": 2.83, "share_on_the_guest": 0.74}, "atoms_within_3.6_Å_of_the_guest_xyz": "O 0.44 1.08 1.58; O -0.49 -1.52 -1.23; O 0.38 1.43 -1.41; O -0.70 -1.83 1.19; Si -0.67 -2.75 -0.20; Mg -1.44 -0.27 -2.52; Si 1.90 0.69 2.20; O 2.36 -0.87 1.86; O -2.70 1.58 -1.19; O 0.66 -0.73 -3.30; Si 1.22 2.54 -2.20"}}}, "+3": {"mean_from_its_crystal_eV": {"r²SCAN": 4.68, "r²SCAN+rVV10": 4.52, "PBEsol": 4.91}, "mean_from_the_free_atom_eV": {"r²SCAN": -1.6, "r²SCAN+rVV10": -2.15, "PBEsol": -2.86, "HSE06": -1.9, "DD-PBE0": -2.27}, "r²SCAN_lowest_sites": {"cell 1": {"from_its_crystal_eV": 5.35, "charge_correction_in_that_eV": 2.06, "film's_bonds_changed": {"broken": {"Mg–O": 7}, "made": {"Mg–O": 6}}, "neighbours_Å": "O 1.96, O 2.06, O 2.07, O 2.09, O 2.13, O 2.15", "guest's_Bader_charge_e": 1.55, "cell's_moment_μB": 1.0, "guest's_Hirshfeld_moment_μB": 0.79, "highest_filled_level": {"over_the_film's_valence_edge_eV": -0.28, "share_on_the_guest": 0.71}, "lowest_empty_level": {"over_the_film's_valence_edge_eV": 0.77, "share_on_the_guest": 0.72}, "atoms_within_3.6_Å_of_the_guest_xyz": "O 0.87 1.71 -0.41; O -1.02 -0.14 -1.79; O -0.35 -2.03 0.18; O 1.71 -0.96 -0.72; O 1.12 -0.14 1.82; O -1.67 1.06 0.83; Si 0.87 -2.35 -0.90; Mg 2.63 0.93 0.43; Si -0.16 -0.86 -2.99; Si -0.01 3.06 -0.62; Mg -0.36 0.40 3.11; O 0.35 -2.37 -2.43; Si -1.65 2.50 1.66; Si -1.63 -2.94 0.77; Si 2.38 -1.14 2.24; O -2.66 -1.90 1.41; Mg -3.36 0.00 1.24"}, "cell 2": {"from_its_crystal_eV": 4.0, "charge_correction_in_that_eV": 1.45, "film's_bonds_changed": {"broken": {"Mg–O": 23, "Si–O": 1}, "made": {"Mg–O": 20, "Si–O": 1}}, "neighbours_Å": "O 1.89, O 1.93, O 1.96, O 2.23", "guest's_Bader_charge_e": 1.58, "cell's_moment_μB": 3.0, "guest's_Hirshfeld_moment_μB": 2.35, "highest_filled_level": {"over_the_film's_valence_edge_eV": -0.7, "share_on_the_guest": 0.81}, "lowest_empty_level": {"over_the_film's_valence_edge_eV": 0.81, "share_on_the_guest": 0.78}, "atoms_within_3.6_Å_of_the_guest_xyz": "O 0.47 0.97 1.55; O 0.43 1.36 -1.31; O -0.46 -1.47 -1.22; O -0.66 -1.79 1.16; Si -0.65 -2.76 -0.21; Si 1.95 0.63 2.22; O 2.37 -0.92 1.84; Mg -1.51 -0.51 -2.71; O -2.68 1.52 -1.20; O 0.67 -0.82 -3.33; Si 1.23 2.50 -2.19"}}}, "+4": {"mean_from_its_crystal_eV": {"r²SCAN": 7.42, "r²SCAN+rVV10": 7.16, "PBEsol": 7.11}, "mean_from_the_free_atom_eV": {"r²SCAN": 1.15, "r²SCAN+rVV10": 0.49, "PBEsol": -0.66, "HSE06": 0.84, "DD-PBE0": 0.57}, "r²SCAN_lowest_sites": {"cell 1": {"from_its_crystal_eV": 7.32, "charge_correction_in_that_eV": 3.31, "film's_bonds_changed": {"broken": {"Mg–O": 7, "Si–O": 1}, "made": {"Mg–O": 6, "Si–O": 2}}, "neighbours_Å": "O 1.82, O 2.00, O 2.01, O 2.08, O 2.12, O 2.15", "guest's_Bader_charge_e": 1.91, "cell's_moment_μB": 2.0, "guest's_Hirshfeld_moment_μB": 1.41, "highest_filled_level": {"over_the_film's_valence_edge_eV": -0.88, "share_on_the_guest": 0.64}, "lowest_empty_level": {"over_the_film's_valence_edge_eV": 0.28, "share_on_the_guest": 0.66}, "atoms_within_3.6_Å_of_the_guest_xyz": "O -0.56 -1.52 0.82; O 1.53 -0.99 -0.83; O -1.05 -0.12 -1.71; O 0.93 1.78 -0.53; O -1.57 1.13 0.86; O 1.17 0.13 1.80; Mg 2.62 1.13 0.51; Si -0.19 -0.77 -2.96; Mg -0.46 0.50 3.04; Si 0.07 3.16 -0.65; Si -1.79 -2.62 0.87; Si 2.37 -0.90 2.32; Si 1.57 -2.63 -1.58; Mg 2.64 -0.15 -2.21; Si -1.62 2.61 1.62; O 0.32 -2.31 -2.63"}, "cell 2": {"from_its_crystal_eV": 7.53, "charge_correction_in_that_eV": 3.75, "film's_bonds_changed": {"broken": {"Mg–O": 12}, "made": {"Mg–O": 9}}, "neighbours_Å": "O 1.94, O 1.98, O 2.00, O 2.02, O 2.09, O 2.16", "guest's_Bader_charge_e": 1.89, "cell's_moment_μB": 2.0, "guest's_Hirshfeld_moment_μB": 1.49, "highest_filled_level": {"over_the_film's_valence_edge_eV": -1.75, "share_on_the_guest": 0.68}, "lowest_empty_level": {"over_the_film's_valence_edge_eV": -0.73, "share_on_the_guest": 0.69}, "atoms_within_3.6_Å_of_the_guest_xyz": "O -1.62 -0.54 0.91; O 0.25 -1.74 -0.92; O 0.22 1.69 1.04; O 0.69 -1.01 1.61; O -1.50 1.18 -0.84; O 1.86 0.42 -1.01; Si -2.63 0.54 0.17; Si -0.79 -3.00 -0.50; Mg 2.26 -1.63 -1.54; Mg -0.06 0.90 3.11; Si 2.25 -1.40 1.89; Mg -1.26 -1.88 2.43; Si 0.79 3.21 0.57; Mg 3.08 1.25 0.50; Si 2.18 1.06 -2.53"}}}}, "doubts": ["Some of these results are doubtful; see the notes after them."], "notes_on_the_results": {"doubts": ["At charge 0 in cell 2, a site that was lower only by the film's own settling was passed over.", "At charge +1 in cell 2, the film ends 0.31 eV lower in r²SCAN once the guest is taken out again, and that gain isn't counted."]}, "run_times": ["the guest's starting places, by geometry alone, 2 runs: 12 s each on 4 vCPUs (AMD EPYC).", "relaxations with a learned potential, and not DFT, 24 runs (111 atoms): 4 to 55 s each on one shared H100.", "relaxations at each charge, in r²SCAN at the searches' cutoff, in our DFT code, 2 runs (111 atoms): 408 to 424 s each on one H200.", "relaxations at each charge, in r²SCAN at the searches' cutoff, in our DFT code, 13 runs (111 atoms): 1,269 to 3,141 s each on 4 vCPUs (AMD EPYC, AMD EPYC 9755).", "relaxations of the film with the guest taken out, in r²SCAN at the searches' cutoff, in our DFT code, 9 runs (110 atoms): 115 to 743 s each on 4 vCPUs (AMD EPYC 9755).", "single points in r²SCAN, with the search for lower states, in our DFT code, 8 runs (110 atoms): 51 to 300 s each on 8 vCPUs (AMD EPYC 9755).", "single points in r²SCAN, then r²SCAN+rVV10, then PBEsol, with the search for lower states, in our DFT code, 14 runs (110 to 111 atoms): 44 to 500 s each on 8 vCPUs (AMD EPYC, AMD EPYC 9755).", "single points in HSE06, then DD-PBE0, with the search for lower states, in our DFT code, 8 runs (110 to 111 atoms): 12 to 47 s each on one H200.", "single points in HSE06, then DD-PBE0, with the search for lower states, in our DFT code, 6 runs (111 atoms): 44 to 81 s each on one H100.", "the free atom in r²SCAN, in our DFT code (1 atoms): 29 s on 8 vCPUs (AMD EPYC).", "the free atom in r²SCAN+rVV10, in our DFT code (1 atoms): 34 s on 8 vCPUs (AMD EPYC).", "the free atom in PBEsol, in our DFT code (1 atoms): 9 s on 8 vCPUs (AMD EPYC).", "the free atom in HSE06, in our DFT code (1 atoms): 70 s on 8 vCPUs (AMD EPYC).", "the free atom in DD-PBE0, in our DFT code (1 atoms): 137 s on 8 vCPUs (AMD EPYC).", "the guest's own crystal, relaxed in r²SCAN, in our DFT code (2 atoms): 16 s on 8 vCPUs (AMD EPYC).", "the guest's own crystal, relaxed in r²SCAN+rVV10, in our DFT code (2 atoms): 17 s on 8 vCPUs (AMD EPYC).", "the guest's own crystal, relaxed in PBEsol, in our DFT code (2 atoms): 9 s on 8 vCPUs (AMD EPYC)."]}